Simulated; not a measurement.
{"formula": "Na3Eu2(BO3)3", "space_group": "Amm2", "property": "Mössbauer parameters", "of": {"nucleus": "151Eu"}, "method": {"name": "r²SCAN", "program": "dft", "known_error": "In our tests its isomer shifts missed 26 measured ones by 1.3 mm/s on average, of a range of 14."}, "notes": ["The parameters are for atoms at rest. Velocities are for the γ ray of 21.54 keV. The coupling is eQVzz, for the ground level's tabulated quadrupole moment Q of +903 mb (Stone, IAEA, INDC(NDS)-0833, 2021).", "The isomer shift is against EuF₃, from the density at the nucleus by a straight line that is fitted to the measured shifts of 26 sites. It spreads the shifts of Eu(II) about half as widely again as they are measured. For Eu(III) it has held only in oxides and a fluoride. Beside Cl and Br, r²SCAN left that ion partly divalent, and its shift 4 mm/s too low. We haven't compared this nucleus's calculated couplings with measured ones.", "Spin–orbit coupling is left out, which can move the gradients at and beside Eu. In our tests it moved some heavy elements' by next to nothing, and Bi's in Bi₂Se₃ by over half.", "The gradients are those of the magnetic state, whose order, uneven filling of the orbitals or slight distortion can give a site a gradient or an asymmetry that the structure's symmetry forbids.", "The remaining notes are on the crystal's structure and ground state.", "r²SCAN puts Eu's filled 4f levels too high, which narrows the gap of a compound of divalent Eu or closes it, and its volume can be 5% too small. It also binds trivalent Eu too weakly, by about 0.6 eV for each Eu atom beyond its usual error, in our test against measurement.", "Beside the open 4f shell of trivalent Ce, Eu or Yb, the gap in r²SCAN usually opens at the 4f levels, and was 4 to 8 times too narrow in our tests on five oxides.", "r²SCAN can choose the wrong magnetic order, or give one to a crystal that really has none."], "caution": "The crystal's structure or ground state is in some doubt; see the notes after the results.", "structure": {"cell": {"a": 5.082, "b": 11.115, "c": 6.96}, "sites": [["Na", "2a", 0, 0, 0], ["Na", "2a", 0, 0, 0.4311], ["Na", "2b", 0.5, 0, 0.6833], ["Eu", "4e", 0.5, 0.2134, 0.3188], ["B", "2b", 0.5, 0, 0.0977], ["B", "4d", 0, 0.2207, 0.6407], ["O", "2b", 0.5, 0, 0.2965], ["O", "4d", 0, 0.1671, 0.2206], ["O", "4e", 0.5, 0.1067, 0.9998], ["O", "8f", 0.2357, 0.1623, 0.608]], "relaxed_in": "r²SCAN", "starting_structure": "a guess, made by putting other elements into another crystal's structure, and relaxing or resizing it with learned potentials"}, "values": {"sites": {"Eu": {"isomer_shift_mm_per_s": 0.6, "quadrupole_coupling_mm_per_s": null}}}, "ground_state": {"method": "r²SCAN", "program": "dft", "energy_above_hull_meV_per_atom": 15, "magnetic_order": "antiferromagnetic", "kind_of_order_is_decided_in_this_method": false}, "notes_on_the_results": {"notes": ["At Eu the calculation gives a quadrupole coupling eQVzz of +22.11 mm/s, from Vzz = +17.6 along a and η = 0.92, with Vzz in 10²¹ V/m².", "No quadrupole coupling is given as a value, since the f shell isn't half full, and this calculation can't be relied on for which of its orbitals are filled.", "No hyperfine field is given, since in our tests at Eu and Gd its contact part was 3 to 8 times the whole measured field.", "The remaining notes are on the crystal's structure and ground state.", "Its Eu has a moment of about 6 μB, which marks it as trivalent, or nearly so. The real trivalent ion has no moment in its ground state, since its orbital moment, which is left out here, cancels its spin. r²SCAN also puts its one empty majority-spin 4f level at or just above the Fermi level, which closes any real gap or makes it far too narrow.", "The magnetic order is undecided, since the states that were compared may fill their orbitals differently."]}, "run_times": {"this_property": ["r²SCAN single point with electric field gradients (34 atoms, 96 k-points, spin-polarised): 40 s on 16 vCPUs (AMD EPYC)."]}}